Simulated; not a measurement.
{"material": "amorphous Zr₆₁Hf₃₉ oxide", "family": "amorphous high-κ oxides", "design": {"base": "Hf", "second": "Zr", "second_percent": 61, "third": null, "third_percent": 0, "fourth": null, "fourth_percent": 0, "nitrogen": 0}, "nominal_atomic_percent": {"Hf": 13.0, "O": 66.67, "Zr": 20.33}, "method": "One cell of this glass, which learned potentials quenched from the melt and DFT then relaxed. One cell's values scatter about the glass's. Springs kept the hot anions from pairing. So fast a quench leaves more disorder than a real glass has, and the composition may really crystallise or unmix. VASP then calculated the cells in r²SCAN+rVV10 at one k-point, without spin. A learned potential proposes how the ions follow a strain or a field, and directions in which it slides are pinned. That can leave one cell's modulus a fifth too high. The moduli are Voigt's averages, an upper bound. Neighbours are counted within 1.32 times the cation's usual distance to its three nearest anions, and their means are over the cations. The mean bond length averages each kind of bond's median. The formation energy is from the elements' crystals and molecules, with no correction. The electrons' responses are plain r²SCAN's. The spectrum is of independent electrons on a finer mesh, with the empty bands raised by HSE06's shift. Tauc's line is fitted where α is 30,000 to 200,000 per cm, and no gap is given where it ends well below the cells' lowest transitions. The index is at 633 nm, from ε∞ in a finite field, with that spectrum's dispersion.", "check_against_measurements": {"summary": "Against measurements on dense films and bulk glasses of oxides and oxynitrides, this method's mean error, and its root-mean-square error in a change, were: density 1% low and 5% (45 cases); Young's modulus 18% low and 21% (29 cases); index 1% high and 3% (34 cases); dielectric constant κ 3% low and 37% (76 cases); Tauc gap 13% low and 23% (31 cases, and 1 with no value). Over amorphous materials of all sorts, they were 1% high and 2% for 50 bond lengths, and 1% high and 13% for 53 coordination numbers. No formation energy or thermal conductivity was compared.", "properties": {"density": {"bar": "met", "least_change_taken_as_resolved": "12%"}, "Young's modulus": {"bar": "missed, with an error in a change of 21% (23% among films), against a bar of 11% and 64% for predicting no change", "least_change_taken_as_resolved": "26%"}, "refractive index": {"bar": "missed, with an error in a change of 4.1% among films, against a bar of 3.5% and 19% for predicting no change", "least_change_taken_as_resolved": "7%"}, "dielectric constant κ": {"bar": "missed, with an error in a change of 37% (45% among films), against a bar of 15% and 90% for predicting no change", "least_change_taken_as_resolved": "57%"}, "Tauc gap": {"bar": "missed, with an error in a change of 23%, against a bar of 9% and 39% for predicting no change", "least_change_taken_as_resolved": "26%"}, "mean bond length": {"bar": "missed, with an error in a change of 2.7% among films, against a bar of 2% and 22% for predicting no change", "least_change_taken_as_resolved": "4%"}, "mean coordination number": {"bar": "missed, with an error in a change of 13% (15% among films), against a bar of 10% and 69% for predicting no change", "least_change_taken_as_resolved": "17%"}}}, "known_limit": "In the comparison with measurements, five of nine films with much La or Zr had a calculated κ of 1.6 to 1.8 times the measured one, though two of LaLuO₃ had a third too little. So a rise in κ that comes from adding either may not be real.", "atoms_in_the_cell": {"Hf": 13, "O": 66, "Zr": 20}, "density_g_per_cm3": 6.708, "youngs_modulus_gpa": 137.45, "mean_coordination": 6.242, "mean_bond_length_angstrom": 2.107, "formation_energy_ev_per_atom": -3.675, "static_dielectric_constant": 18.324, "refractive_index": 2.105, "tauc_gap_ev": 5.335, "bulk_modulus_gpa": 124.965, "shear_modulus_gpa": 52.196, "electronic_dielectric_constant": 4.292, "hse06_gap_between_levels_at_gamma_ev": 5.192, "failures": [], "structure_from_the_learned_potential": {"cubic_cell_side_angstrom": 10.892, "positions_angstrom": {"Hf": [[8.631, 3.344, 6.958], [1.306, 8.312, 9.387], [1.384, 6.584, 2.395], [2.817, 2.405, 9.756], [3.116, 5.325, 5.375], [4.749, 6.243, 2.339], [5.986, 3.276, 4.424], [1.195, 2.681, 5.996], [9.712, 0.237, 6.724], [1.47, 0.162, 3.967], [0.924, 8.156, 5.953], [5.304, 7.97, 6.634], [8.879, 7.425, 7.368]], "O": [[7.19, 2.042, 3.271], [5.609, 8.002, 2.568], [7.112, 7.359, 6.528], [3.362, 0.685, 8.817], [4.44, 9.787, 7.366], [3.423, 8.573, 10.085], [1.62, 9.269, 7.652], [6.283, 5.129, 3.134], [8.797, 8.778, 0.942], [8.344, 7.333, 9.463], [4.407, 6.123, 7.316], [2.619, 9.485, 5.217], [10.38, 5.507, 10.044], [9.047, 4.24, 3.749], [1.608, 1.532, 2.418], [4.565, 4.041, 5.665], [3.525, 2.594, 0.691], [4.265, 3.344, 8.763], [6.046, 5.493, 9.204], [10.02, 2.244, 1.647], [1.635, 6.331, 6.207], [0.769, 1.02, 7.212], [4.466, 5.967, 0.469], [0.846, 7.796, 3.888], [8.89, 3.435, 10.408], [2.608, 1.225, 5.383], [10.597, 3.835, 6.799], [2.278, 6.493, 9.054], [6.437, 1.924, 0.366], [8.619, 1.744, 5.555], [6.836, 0.059, 9.013], [4.267, 10.804, 0.374], [1.375, 10.157, 10.854], [5.773, 1.579, 5.469], [4.22, 7.174, 4.926], [1.144, 7.514, 0.623], [1.876, 3.826, 4.438], [5.711, 9.446, 5.141], [1.197, 4.525, 1.542], [2.284, 4.086, 6.985], [0.879, 1.845, 10.63], [3.09, 5.443, 3.176], [4.471, 2.783, 3.051], [10.372, 8.771, 9.978], [8.334, 10.52, 3.01], [10.225, 6.384, 2.192], [9.063, 9.53, 7.869], [7.044, 4.089, 5.986], [6.481, 9.351, 0.035], [0.113, 10.076, 5.33], [9.84, 7.738, 5.61], [5.54, 8.119, 8.742], [8.143, 7.795, 3.328], [9.054, 1.638, 8.064], [8.464, 10.073, 5.437], [3.075, 10.392, 2.805], [0.058, 1.713, 4.515], [9.091, 0.354, 10.62], [0.077, 10.219, 2.635], [1.408, 3.881, 9.459], [8.075, 5.893, 0.818], [5.706, 10.649, 2.829], [8.792, 5.359, 7.79], [3.148, 7.815, 2.287], [0.084, 7.254, 7.903], [7.186, 3.353, 8.496]], "Zr": [[4.31, 6.663, 9.481], [5.015, 10.06, 9.381], [5.078, 1.393, 1.603], [2.722, 10.843, 6.995], [7.976, 5.192, 9.675], [7.783, 1.769, 9.773], [10.868, 3.66, 0.102], [7.1, 9.213, 1.96], [10.814, 0.459, 0.872], [9.244, 2.33, 3.497], [6.906, 0.241, 4.614], [9.614, 9.124, 3.962], [8.305, 9.457, 9.838], [4.21, 9.043, 3.873], [0.901, 5.276, 8.011], [9.894, 7.162, 0.306], [8.265, 5.844, 2.812], [2.493, 3.26, 2.544], [5.472, 4.28, 7.57], [2.854, 9.445, 0.984]]}}, "structure_relaxed_by_dft": {"cubic_cell_side_angstrom": 10.879, "positions_angstrom": {"Hf": [[8.619, 3.348, 6.933], [1.315, 8.297, 9.377], [1.381, 6.578, 2.4], [2.801, 2.398, 9.748], [3.112, 5.318, 5.37], [4.738, 6.246, 2.362], [5.984, 3.287, 4.416], [1.199, 2.679, 5.985], [9.707, 0.243, 6.702], [1.471, 0.157, 3.959], [0.922, 8.145, 5.953], [5.305, 7.953, 6.629], [8.881, 7.417, 7.363]], "O": [[7.14, 2.027, 3.259], [5.606, 8.003, 2.552], [7.11, 7.338, 6.522], [3.374, 0.692, 8.808], [4.432, 9.763, 7.362], [3.418, 8.554, 10.074], [1.624, 9.253, 7.642], [6.268, 5.131, 3.152], [8.805, 8.785, 0.955], [8.323, 7.329, 9.454], [4.395, 6.117, 7.298], [2.61, 9.467, 5.205], [10.363, 5.513, 10.036], [9.013, 4.192, 3.735], [1.587, 1.538, 2.426], [4.555, 4.025, 5.658], [3.519, 2.584, 0.696], [4.239, 3.371, 8.775], [6.043, 5.494, 9.19], [9.99, 2.238, 1.627], [1.614, 6.311, 6.181], [0.782, 1.018, 7.211], [4.451, 5.97, 0.488], [0.83, 7.809, 3.874], [8.884, 3.433, 10.377], [2.604, 1.222, 5.372], [10.579, 3.826, 6.763], [2.272, 6.479, 9.036], [6.435, 1.912, 0.356], [8.588, 1.733, 5.539], [6.835, 0.053, 8.981], [4.265, 10.787, 0.378], [1.374, 10.142, 10.823], [5.781, 1.594, 5.495], [4.228, 7.157, 4.903], [1.144, 7.504, 0.628], [1.878, 3.815, 4.434], [5.705, 9.432, 5.155], [1.192, 4.532, 1.54], [2.279, 4.08, 6.984], [0.89, 1.845, 10.626], [3.075, 5.439, 3.178], [4.463, 2.781, 3.058], [10.359, 8.739, 9.961], [8.341, 10.544, 3.005], [10.21, 6.372, 2.213], [9.068, 9.52, 7.854], [7.035, 4.111, 5.972], [6.483, 9.353, 0.04], [0.119, 10.058, 5.324], [9.827, 7.729, 5.602], [5.541, 8.105, 8.737], [8.128, 7.794, 3.32], [9.053, 1.644, 8.035], [8.455, 10.054, 5.434], [3.077, 10.398, 2.793], [0.04, 1.69, 4.529], [9.095, 0.354, 10.583], [0.091, 10.199, 2.622], [1.386, 3.871, 9.439], [8.066, 5.88, 0.826], [5.691, 10.63, 2.848], [8.813, 5.356, 7.778], [3.143, 7.811, 2.311], [0.087, 7.256, 7.884], [7.175, 3.355, 8.473]], "Zr": [[4.307, 6.642, 9.475], [5.015, 10.048, 9.369], [5.084, 1.393, 1.613], [2.727, 10.83, 6.987], [7.973, 5.194, 9.665], [7.776, 1.762, 9.742], [10.852, 3.666, 0.103], [7.096, 9.217, 1.96], [10.805, 0.452, 0.864], [9.212, 2.273, 3.477], [6.888, 0.239, 4.635], [9.611, 9.107, 3.95], [8.304, 9.442, 9.818], [4.212, 9.046, 3.867], [0.877, 5.268, 7.992], [9.883, 7.159, 0.32], [8.256, 5.825, 2.823], [2.495, 3.262, 2.539], [5.458, 4.272, 7.559], [2.85, 9.433, 0.985]]}}, "run_times": ["melt and quench on the learned potential PET-MAD-S 1.6, 6 runs (99 to 102 atoms): 3,429 to 4,422 s each on 4 vCPUs (Intel Xeon).", "r²SCAN+rVV10 relaxation in VASP, 6 runs (99 to 102 atoms): 309 to 1,615 s each on 16 vCPUs (AMD EPYC, Intel Xeon).", "r²SCAN response to a field in VASP, 4 runs (99 to 102 atoms): 1,463 to 2,688 s each on 16 vCPUs (AMD EPYC).", "r²SCAN+rVV10 force constants in VASP, 4 runs (99 to 102 atoms): 543 to 850 s each on 16 vCPUs (AMD EPYC, Intel Xeon).", "r²SCAN+rVV10 elastic constants in VASP, 6 runs (99 to 102 atoms): 685 to 1,283 s each on 16 vCPUs (AMD EPYC, Intel Xeon).", "HSE06 levels in VASP, 4 runs (99 to 102 atoms): 175 to 285 s each on 16 vCPUs (AMD EPYC, Intel Xeon).", "r²SCAN optical spectrum in VASP, 4 runs (99 to 102 atoms): 553 to 1,111 s each on 16 vCPUs (AMD EPYC, Intel Xeon)."]}